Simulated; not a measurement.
{"formula": "SrV3O7", "space_group": "Pnma", "property": "relaxed structure and formation energy", "method": {"name": "r²SCAN+U (U = 1 eV on V)", "program": "dft", "known_error": "On oxides and halides with a U in our tests, it missed measured formation enthalpies by 0.03 eV per atom and volumes by 1% on average. Its competing phases and elements may have used one too. Put on one zero, their energies agreed within 0.13 meV per atom in nine of ten, but about one magnetic run in fifty ended in another state."}, "notes": ["The hull is built from a list of measured and predicted phases of these elements, in the same method. Most of those were relaxed by a learned potential and then loosely by DFT, which in a few left the potential's cell as it was.", "The energies of the metals with a U, and of O₂, F₂ and Cl₂, each have a shift that is fitted to measured formation enthalpies.", "A label such as V1 counts that element's sites, in the structure's order.", "The formation energy is relative to fcc Sr (ferromagnetic in r²SCAN, unlike the real metal; the moments lower that metal by about 8 meV per Sr atom), V's fitted energy and O₂'s fitted energy.", "In our tests on six oxides and oxyhalides of Ti or V with one d electron, the gap in r²SCAN with a U was 0.1 to 0.7 eV too narrow in three, but about 0.8 too wide in the three whose measured gaps are only 0.1 to 0.2 eV.", "r²SCAN+U can choose the wrong magnetic order, or give one to a crystal that really has none.", "A U can give moments to a compound with one d electron that really has none, as it does the metal SrVO₃, and VO₂, whose ions really pair."], "caution": "Some of these results are doubtful; see the notes after them.", "structure": {"cell": {"a": 10.928, "b": 10.469, "c": 5.28}, "sites": [["Sr", "4c", 0.0726, 0.25, 0.2201], ["V", "4c", 0.2929, 0.25, 0.7257], ["V", "8d", 0.1897, 0.5178, 0.7308], ["O", "4c", 0.4414, 0.25, 0.7173], ["O", "8d", 0.0457, 0.5518, 0.7413], ["O", "8d", 0.2272, 0.1201, 0.4919], ["O", "8d", 0.2314, 0.1203, 0.9649]], "relaxed_in": "r²SCAN+U (U = 1 eV on V)", "before_relaxation": {"source": "a calculated one from the Materials Project", "space_group": "Pnma", "cell": {"a": 11.389, "b": 10.581, "c": 5.376}, "sites": [["Sr", "4c", 0.0729, 0.25, 0.2438], ["V", "4c", 0.2883, 0.25, 0.7451], ["V", "8d", 0.1915, 0.5203, 0.7451], ["O", "4c", 0.434, 0.25, 0.7444], ["O", "8d", 0.0508, 0.5607, 0.7458], ["O", "8d", 0.2258, 0.1193, 0.5085], ["O", "8d", 0.2257, 0.1193, 0.9817]]}}, "values": {"formation_energy_eV_per_atom": -2.716, "energy_above_hull_meV_per_atom": 10, "band_gap_eV": 2.24, "gap_is_direct": false, "least_direct_gap_eV": 2.25, "density_g_per_cm3": 3.88, "volume_Å3_per_atom": 13.73, "magnetic_order": "antiferromagnetic", "kind_of_order_is_decided_in_this_method": true, "net_moment_μB_per_formula_unit": 0.0, "dimensions_of_bonding": 3, "is_polar": false, "nearest_neighbours_Å": {"V–O": 1.61, "Sr–O": 2.45}, "neighbours": {"Sr": "8 O (7 at 2.45 to 2.72 and 1 at 3.30 Å)", "V1 and V2": "5 O (1 at 1.61 to 1.62 and 4 at 1.96 to 1.97 Å) [VO₅ square pyramid]", "O1": "1 V at 1.62 Å and 2 Sr at 2.72 and 3.30 Å", "O2": "1 V at 1.61 Å and 1 Sr at 2.45 Å", "O3 and O4": "3 V at 1.96 to 1.97 Å and 1 Sr at 2.58 to 2.60 Å"}, "shortest_distances_of_other_pairs_Å": {"V–V": 2.97, "Sr–V": 3.55}, "lowest_mixture_of_other_formulas": [{"formula": "Sr2V3O9", "space_group": "Cc", "share_of_atoms": 0.636, "formation_energy_eV_per_atom": -2.845, "structure_is_from": "the Materials Project"}, {"formula": "V3O5", "space_group": "P-1", "share_of_atoms": 0.364, "formation_energy_eV_per_atom": -2.519, "structure_is_from": "the Materials Project"}], "energy_above_that_mixture_meV_per_atom": 10}, "measured": ["Measured at 298 K, in space group Pmmn: a = 5.298 Å, b = 10.529 Å and c = 5.314 Å (Prinz et al., Acta Crystallographica B, 2007; COD 2102988). The relaxed volume is 1.9% larger. The relaxed crystal is less symmetric than the measured one: its cell's shape differs by strains of up to 2.2%, and its atoms are displaced by up to 0.18 Å. The measured crystal has half as many atoms in its primitive cell.", "The measured magnetic order is antiferromagnetic, in a stripe pattern, by neutron diffraction, at low temperature (quoted by Fudamoto et al., “μSR studies of two-dimensional antiferromagnets CaV₃O₇ and SrV₃O₇”).", "The measured Néel temperature is 35 K (quoted by Fudamoto et al., “μSR studies of two-dimensional antiferromagnets CaV₃O₇ and SrV₃O₇”).", "A real order can be non-collinear, or repeat over a longer distance than any of the few arrangements that are calculated.", "Measured on SrV3O7 (Pmmn): volume 13.44 Å³/atom (250 K, diffraction).", "Measured on SrV3O7 (Pmmn): volume 13.46 Å³/atom (275 K, diffraction).", "Measured on SrV3O7 (Pmmn): volume 13.41 Å³/atom (200 K, diffraction)."], "notes_on_the_results": {"notes": ["DFT reaches this structure both by itself and after a learned potential has taken the relaxation's first steps. No distortion of lower symmetry was looked for, except any that an order of spins or orbitals brings, so the crystal may be unstable against one.", "Through its 8 O, Sr shares edges with 4 V, and corners with 2 Sr and 8 V. Through its 5 O, V1 shares edges with 2 Sr and 2 V, and corners with 2 Sr and 4 V (V–O–V 130 to 133°). Through its 5 O, V2 shares edges with 1 Sr and 3 V, and corners with 3 Sr and 2 V (V–O–V 130 to 133°).", "Another structure of this formula, a measured one (COD 2102988) in space group Pmmn, lies 1 meV per atom above the crystal, which counts as a tie, and has nearly the same volume.", "The relaxed crystal is itself among the listed phases, one from the Materials Project, and the Materials Project or the COD lists a sample in its space group.", "Occupations of the d shells' natural orbitals, out of 1 for each spin, with U = 1 eV on V: V1, majority 0.99, 0.36, 0.31, 0.28, 0.24 and minority 0.31, 0.24, 0.23 × 2, 0.09; V2, majority 0.98, 0.36, 0.30, 0.29, 0.24 and minority 0.31, 0.25, 0.24, 0.23, 0.08.", "The electrons with a U may settle in several states, and this is the lowest that a search found in this cell.", "The band gap is indirect, from the zone-boundary point k = (0.5, 0, 0.5) to the zone-boundary point k = (0, 0.5, 0.5). The least direct gap lies at the zone-boundary point k = (0, 0.5, 0.5). Here k is in the reciprocal axes of the conventional cell."]}, "run_times": {"relaxation_and_ground_state": ["The learned potential PET-OMat, first guess at the structure, which DFT may not use (44 atoms): 16 s on 4 vCPUs (AMD EPYC).", "r²SCAN+U single point, 59 runs (spin-polarised): from 9 s (44 atoms, 16 k-points, light settings) to 55 s (44 atoms, 72 k-points) on 16 vCPUs (AMD EPYC), summing to 18 min.", "r²SCAN+U single point, 3 runs (44 atoms, light settings): from 14 s (16 k-points) to 18 s (8 k-points, spin-polarised) on 4 vCPUs (AMD EPYC), summing to 47 s.", "r²SCAN+U search for the lowest filling of the orbitals, 3 runs (44 atoms, 4 k-points, spin-polarised, light settings): 18 to 65 s each on 4 vCPUs (AMD EPYC), summing to 2.4 min.", "r²SCAN+U relaxation, 5 runs (44 atoms, spin-polarised): from 21 s (12 k-points, 6 steps) to 46 s (16 k-points, 7 steps) on 16 vCPUs (AMD EPYC), summing to 2.7 min.", "r²SCAN+U single point with band energies, 2 runs (44 atoms, 72 k-points, spin-polarised): 57 s (bands at 31 k-points) and 86 s (bands at 70 k-points) on 16 vCPUs (AMD EPYC).", "Together these used 6.3 vCPU-hours."]}}